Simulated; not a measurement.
{"formula": "Na2BaS2", "space_group": "P-3m1", "property": "refractive index and optical absorption", "method": {"name": "r²SCAN+rVV10 by independent particles, moved to HSE06's gap, without excitons, local fields, phonons or spin–orbit coupling", "program": "dft", "known_error": "In our tests on 54 crystals with direct gaps over 1.2 eV, it missed the refractive index measured below the gap by 3% on average, while Abbe numbers were about a quarter too high, and absorption near the edge was often only half the measured."}, "notes": ["The remaining notes are on the crystal's structure and ground state.", "The gap in r²SCAN+rVV10 is typically 20 to 30% too narrow, by our tests."], "structure": {"cell": {"a": 4.553, "c": 7.428}, "sites": [["Na", "2d", "1/3", "2/3", 0.3759], ["Ba", "1a", 0, 0, 0], ["S", "2d", "1/3", "2/3", 0.7551]], "relaxed_in": "r²SCAN+rVV10", "starting_structure": "a calculated one from the Open Quantum Materials Database"}, "values": {"refractive_index_at_long_wavelengths": 1.97, "electronic_permittivity": 3.88, "refractive_index_at_589_nm": 2.05, "refractive_index_at_589_nm_by_polarisation": {"across c": 2.05, "along c": 2.04}, "birefringence_at_long_wavelengths": 0.011, "birefringence_at_589_nm": 0.016, "abbe_number": 17, "onset_of_direct_absorption_at_1_per_μm_eV": 4.09, "onset_above_band_gap_eV": 0.02, "onset_of_direct_absorption_at_10_per_μm_eV": 4.29, "direct_absorption_at_589_nm_per_μm": 0, "efficiency_of_an_ideal_solar_cell_0.5_μm_thick_by_direct_absorption_percent": 0.0}, "ground_state": {"method": "r²SCAN+rVV10", "program": "dft", "energy_above_hull_meV_per_atom": 6, "magnetic_order": "none"}, "notes_on_the_results": {"notes": ["Every transition is moved up by 0.49 eV, which makes the least direct gap 4.06 eV, as in HSE06. That is also its band gap.", "The transition across r²SCAN+rVV10's least direct gap, at Γ, is allowed: its Kane energy 2|p|²/m is 7.98 eV, as a mean over polarisations (7.7 across c and 8.5 along c). That is summed over the 3 transitions within about 0.03 eV of the lowest.", "The polarisations' onsets lie close together: their spread, from where one reaches 1 per μm to where all do, is 0.02 eV.", "Up to 11 eV, the mean ε₂, smoothed by 0.1 eV, has peaks of 5.0 at 5.7 eV and 6.7 at 7.8 eV.", "The onsets share the error of HSE06's gap. In our tests on crystals other than halides to which it gave 4 to 6 eV, HSE06 missed 14 measured band gaps by 0.4 eV on average, nearly always too narrow, and 28 edges of absorption by as much, either way."]}, "run_times": {"this_property": ["HSE06 single point with band energies (5 atoms, 48 k-points, bands at 4 k-points): 5 s on 16 vCPUs (AMD EPYC).", "r²SCAN+rVV10 single point with independent-particle optics (5 atoms, 144 k-points, 50 bands, k·p interpolation between the k-points): 26 s on 4 vCPUs (Intel Xeon).", "r²SCAN+rVV10 single point with independent-particle optics (5 atoms, 144 k-points, 1 k-point for the optics, 18 empty bands): 14 s on 4 vCPUs (Intel Xeon).", "Together these used 4.0 vCPU-minutes."]}}